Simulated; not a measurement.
{"formula": "La2Pd3GaSi4", "space_group": "P-4m2", "property": "electric field gradients and quadrupole couplings", "method": {"name": "r²SCAN", "program": "our DFT code", "known_error": "In our tests on 74 crystals, 83 quadrupole couplings of various elements lay typically 10% from the measured ones, and within 25% four times in five, though small ones can be far off."}, "notes": ["The gradients are for atoms at rest. Vzz is the tensor's principal value of largest size. A coupling is the size of eQVzz/h, for the isotope's tabulated quadrupole moment Q (Stone, IAEA, INDC(NDS)-0833, 2021). A site's number counts its element's sites in the structure's order."], "caution": "Some of these results are doubtful; see the notes after them.", "structure": {"cell": {"a": 4.262, "c": 10.162}, "sites": [["La", "2g", 0, 0.5, 0.2546], ["Pd", "1a", 0, 0, 0], ["Pd", "2g", 0, 0.5, 0.6185], ["Ga", "1b", 0.5, 0.5, 0], ["Si", "1c", 0.5, 0.5, 0.5], ["Si", "1d", 0, 0, 0.5], ["Si", "2g", 0, 0.5, 0.8613]], "relaxed_in": "r²SCAN", "starting_structure": "a calculated one from the Alexandria database"}, "values": {"sites": {"La": {"Vzz_1e21_V_per_m2": 5.54, "asymmetry": 0.83, "isotope": "139La", "quadrupole_coupling_size_MHz": 27.6, "highest_NQR_line_MHz": 5.48}, "Pd1": {"Vzz_1e21_V_per_m2": -6.88, "asymmetry": 0.0, "isotope": "105Pd", "quadrupole_coupling_size_MHz": 110, "highest_NQR_line_MHz": 33.0}, "Pd2": {"Vzz_1e21_V_per_m2": -1.28, "asymmetry": 0.22, "isotope": "105Pd", "quadrupole_coupling_size_MHz": 20.5, "highest_NQR_line_MHz": 6.09}, "Ga": {"Vzz_1e21_V_per_m2": -5.61, "asymmetry": 0.0, "Vzz_axis": "along c", "isotope": "69Ga", "quadrupole_coupling_size_MHz": 23.2, "highest_NQR_line_MHz": 11.6}, "Si1": {"Vzz_1e21_V_per_m2": -3.9, "asymmetry": 0.0}, "Si2": {"Vzz_1e21_V_per_m2": -4.0, "asymmetry": 0.0}, "Si3": {"Vzz_1e21_V_per_m2": 1.74, "asymmetry": 0.94}}}, "ground_state": {"method": "r²SCAN", "program": "our DFT code", "energy_above_hull_meV_per_atom": 15, "magnetic_order": "none"}, "notes_on_the_results": {"notes": ["By Löwdin's projections, Ga's p orbital along the axis of Vzz holds 0.80 electrons, and the two across it 0.73 each on average. These counts move charge from anions to cations, so they compare only between sites with like neighbours, and to about 0.03 electron. In our tests an imbalance of under 0.2 electron followed the gradient poorly.", "The gradient at Pd1 and Pd2 is what is left of large parts that cancel. In our repeats of gradients over 0.3 × 10²¹ V/m² that passed our other checks, our DFT code's and VASP's sizes differed by over a quarter at 3 of 36 sites of Pd and 12 of 55 of Pt.", "At La, Pd1, Pd2, Si1, Si2 and Si3, a coarser mesh of k-points may change the gradient by up to a quarter, or by 0.04 × 10²¹ V/m² where it is small.", "Where the asymmetry is near 1, Vzz's sign and axis say little."]}, "run_times": {"this_property": ["Our DFT code, r²SCAN single point with electric field gradients (10 atoms, 2,250 k-points): 33 s on 16 vCPUs (AMD EPYC).", "Our DFT code, r²SCAN single point with electric field gradients (10 atoms, 968 k-points): 37 s on 4 vCPUs (AMD EPYC).", "Our DFT code, r²SCAN single point (10 atoms, 486 k-points): 33 s on 4 vCPUs (AMD EPYC).", "Together these used 13 vCPU-minutes."]}}